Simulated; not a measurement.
{"formula": "CdZnGe2P4", "space_group": "I-4", "property": "point defect", "of": {"defect": "Al on Zn's site"}, "method": {"name": "HSE06 supercell at one k-point, with the atoms held where r²SCAN left them after a search in PBEsol, and corrected for its size", "program": "VASP 6.6.1, with our DFT code for the band gap and the permittivities, and pydefect 0.10.1 for the correction", "known_error": "Twenty donors' levels were 0.13 eV from measured ones on average, but the eight deeper than 0.1 eV were 0.3 off and the worst 1.2."}, "notes": ["Charges from +1 to −1 were calculated, in a supercell of 48 atoms whose images lie 10.4 Å apart. There, at one mean-value k-point, away from Γ, VASP relaxed ten defect structures with PBEsol, and then, with r²SCAN, the best at each charge that the defect held. A relaxation stops, often at its first step in the second functional, once it is predicted to gain under 4 meV more in the first or 8 meV in the second, and that gain is counted. One that runs out of steps may have up to 50 meV left. The size correction (after Kumagai and Oba) uses a static permittivity of 12.8 to 12.9 by axis.", "Only the nearest neighbours are listed, so longer bonds may be left out.", "The remaining notes are on the crystal's structure and ground state.", "The gap in r²SCAN is typically 20 to 30% too narrow, by our tests."], "caution": "Some of these results are doubtful; see the notes after them.", "values": {"host_band_gap_eV": 1.84, "stable_charges": [1, 0], "transition_levels": [{"charges": "+1/0", "above_valence_band_eV": null, "below_conduction_band_eV": null}]}, "structure": {"cell": {"a": 5.594, "c": 10.817}, "sites": [["Cd", "2a", 0, 0, 0], ["Zn", "2c", 0, 0.5, 0.25], ["Ge", "2b", 0, 0, 0.5], ["Ge", "2d", 0, 0.5, 0.75], ["P", "8g", 0.2311, 0.2379, 0.6302]], "relaxed_in": "r²SCAN", "starting_structure": "a calculated one from the Open Quantum Materials Database"}, "ground_state": {"method": "r²SCAN", "program": "our DFT code", "energy_above_hull_meV_per_atom": 12, "magnetic_order": "none"}, "notes_on_the_results": {"notes": ["VASP then ran HSE06 on three of the defect's structures and on the perfect cell, with the atoms held. Those are the states that were stable in r²SCAN or might become so, and the hybrid hasn't tested any other charge. The valence-band top is the perfect cell's highest level, moved by r²SCAN's step from its k-point to the true top, and the gap of 1.8 eV is HSE06's by our DFT code.", "A carrier is widely spread in the hybrid. In so small a cell its exchange with itself and the size correction then make its level too deep, so that isn't settled.", "As the Fermi level rises through the gap, the defect's charge goes from +1 to 0. (+1/0) isn't settled, and came out 1.82 eV above the valence-band top and 0.03 eV below the conduction-band bottom. No negative state was found to be stable in the gap (though the crossing (0/−1) lies only 0.26 eV inside the conduction band).", "Counting from the valence-band top, the study from r²SCAN's energies, in the same gap, has (+1/0) not settled.", "At a charge of +1, it has 4 P at 2.39 Å, where Zn had 4 P at 2.39 Å. At a charge of 0, with one unpaired electron and 52% of the atoms' spin on two Ge and two P, it has 4 P at 2.33 to 2.40 Å, where Zn had 4 P at 2.39 Å.", "At a charge of 0 a carrier has a wide orbital, which in so small a cell gains up to 0.13 eV too much by exchange with itself, so it may be bound that much less.", "At a charge of −1 the extra electrons spread widely from each of the search's usual starting structures that settled in PBEsol, whose conduction band lies too low. So four distorted starting structures were relaxed again at a k-point where that band lies 0.14 eV higher. None gave a settled structure with those electrons localised in the gap. A DX centre isn't ruled out."]}, "run_times": {"this_property": ["Our DFT code, r²SCAN single point (8 atoms, 4×4×4 k-mesh): 5 s on 4 vCPUs (Intel Xeon 6975P-C).", "Our DFT code, HSE06 single point with band energies (8 atoms, 5×5×5 k-mesh, bands at 2 k-points): 71 s on 16 vCPUs (AMD EPYC).", "Our DFT code, r²SCAN single point with band energies (8 atoms, 128 k-points, bands at 4 k-points): 6 s on 4 vCPUs (AMD EPYC).", "Our DFT code, r²SCAN DFPT Γ-point phonons, permittivity and Born charges with their ground state (8 atoms, 128 k-points, 9×9×9 k-mesh for the density and further k-points of its own for the field's response): 1.7 min on 16 vCPUs (AMD EPYC).", "pydefect, finite-size charge corrections, 15 runs: 2 to 4 s each on 4 vCPUs (AMD EPYC), summing to 42 s.", "Its runs, timed or not, include those on the perfect crystal, and the semilocal search for the defect's structures."]}}